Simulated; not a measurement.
{"reaction": "[Mn(H₂O)₆]²⁺ + C₃H₃N₂⁻ ⇌ [Mn(C₃H₄N₂)(OH)(H₂O)₄]⁺ + H₂O", "what": "Binding of C₃H₃N₂⁻, to give Mn(II) with 1 × pyrazole, at a net charge of +1", "ligand": {"name": "pyrazole", "as_a_neutral_molecule": "C₃H₄N₂", "SMILES_without_its_movable_protons,_and_with_its_donors_numbered": "c1cc[n-:1][n:2]1"}, "about": "An equilibrium in water at 25 °C and infinite dilution, of the sort that decides what wet etches, cleans and polishes dissolve and keep in solution. A complex here has one central atom, and is given in its lowest form found, with whatever number of bound waters that has. Ions and ligands are crossed to fill series, so many of these species would really precipitate, polymerise or react further, or form too slowly to be seen, and none of that is considered.", "series": ["Binding of C₃H₃N₂⁻, to give M(II) with 1 × pyrazole, at a net charge of +1", "Binding of L, with a charge of −1, to give Mn(II) with 1 × L, at a net charge of +1", "Binding of C₃H₃N₂⁻, to give Mn(II) with n × pyrazole, at a net charge of +2 − n"], "method": {"solvent": "There are two models of the water, both inside a continuum. The fuller one gives each solute 12 explicit outer waters, beyond any that are bound to its centre. The other has no outer waters. The continuum has no hydrogen bonds, and hydrates small or highly charged ions too weakly, so without outer waters a reaction that neutralises charge is often too favourable by many powers of ten.", "structures": "The learned potential OrbMol-v2, with a cheap continuum and corrections from DFT, searched the number of bound waters, the donors, the protons' places, the shape and the conformation. The lowest forms were then relaxed in B3LYP-D4 by PySCF, in C-PCM water with SMD's radii, with def2-SVP on H to F, def2-TZVP on heavier atoms (less the main groups' f functions), and diffuse functions on N, chalcogens and halogens. They were ranked by their free energy in ωB97M-V, the main method, less 8 kJ/mol for each bound water, which is our estimate of its gain from outer waters. The lowest was given outer waters, as were any close second and any likely form with one or two more bound waters, which may last only among outer ones. The lowest of those was then taken, by that method and the potential's vibrations, or by DFT's own where those were in doubt. It's used in every method. The model with no outer waters uses the form from which that cluster was begun, which needn't be its own lowest. Except under its clusters, a species is described below as it is with no outer waters.", "outer_waters": "The learned potential searched about 250 arrangements of the outer waters on that form, and B3LYP-D4 relaxed the whole of the likeliest cluster in which the solute keeps its protons and ligands. Its vibrations are from one-sided differences of DFT's forces, less the potential's estimate of their anharmonic error. A solute X has the chemical potential of X(H₂O)₁₂, less that of (H₂O)₁₂ at a twelfth of the liquid's concentration. One minimum so stands for the liquid's many arrangements. Bound waters may come off as it relaxes, which leaves more than 12 outer ones, and those further ones are subtracted at water's own chemical potential. The solute's conformation isn't searched again among the waters, so it may keep an inner hydrogen bond that they would really open. A free ligand, or an ion with only water's ligands, usually has the mean of two or three independent searches. Any CCSD(T) value with outer waters is ωB97M-V's, plus what CCSD(T) changes in the reaction without them, in which each proton is for this counted as H₃O⁺ less H₂O. There is none if a species has another form among the waters.", "free_energies": "All methods share the terms for nuclear motion: a rigid rotor with B3LYP-D4's unscaled harmonic vibrations, from differences of its forces, with Grimme's free-rotor entropy for modes under about 100 cm⁻¹. Small imaginary wavenumbers, which waters' nearly free turns often give, count as real. The terms include the spin's multiplicity and the symmetry number, which for a complex and its clusters is that of its donors on the nearest ideal polyhedron, halved if it's chiral and its ligand isn't. A linear complex has the whole molecule's, if that is larger. Other forms, conformers and orbital degeneracy aren't counted. Solutes are at 1 mol/L, and water is the pure liquid.", "energies": "Final energies are single points by PySCF, in the def2-TZVPD basis with density fitting, in SMD's continuum of water at 25 °C, with SMD18's radii for Br and I and at least 2 Å for each metal. Elements past Kr have def2's scalar-relativistic core potentials, and there is no other relativity, no spin–orbit coupling and no counterpoise correction. The second continuum is C-PCM, with 1.2 times the van der Waals radii (1.32 Å for H, and at least 2.4 Å for metals) and no surface tensions. The values in a vacuum are on the same structures. There most ions with two or more negative charges don't bind their last electrons, which only the basis holds in. Open shells are unrestricted. Several fillings of the centre's open shell were tried where its levels lie close.", "water": "With outer waters, a water molecule's chemical potential is the step from (H₂O)₁₂ to (H₂O)₁₃, by the means of about 16 searches of each. Without them, it's that of one molecule in the continuum, at 55.34 mol/L.", "properties": "Charges, spins and Wiberg's bond orders are of ωB97M-V's orbitals in SMD, in intrinsic atomic orbitals that are built on the free atoms' Hartree–Fock orbitals. The frontier levels are that calculation's too, where the lowest empty one is often a diffuse state, and the dipole is about the centre of mass.", "tests": "Of 464 species that were searched again with twice the starts, 13 came out over 14 kJ/mol lower with outer waters, which is 2.5 powers of ten in a constant, and 13 as much higher. The largest fall was 25 kJ/mol. Of 925 searches of outer waters on ions that had several, 1 ended over 25 kJ/mol above their middle one, or the lower of two. Such a stray is left out, but wouldn't be noticed in a complex with a ligand, which nearly always has only one. In 189 reactions with no outer waters, ωB97M-V/def2-QZVPPD was 2.9 kJ/mol from the main method on average (4.2% of their free energies' mean size). In 189 reactions with no outer waters, ωB97M-V by Psi4 was 0.9 kJ/mol from the main method on average (1.3% of their free energies' mean size).", "runs": "The runs below include those on rival forms, whose warnings needn't apply to the forms that are used."}, "results": [{"model": "with 12 outer waters", "equation": "[Mn(H₂O)₆]²⁺ + C₃H₃N₂⁻ ⇌ [Mn(C₃H₄N₂)(OH)(H₂O)₄]⁺ + H₂O", "known_error": "Against 553 binding constants that were measured, or follow from measured constants, ωB97M-V's values with 12 outer waters were 2.5 powers of ten off on average (50% of their mean size), with a mean error of +1.8. The other methods' average misses were: PBE0-D3(BJ) 3.3, r²SCAN-D4 2.9, CCSD(T) 2.5 (on 131). Between like-charged cases that differ only in the ion or the ligand, the 2741 changes were off by 67% of their measured mean size, and 92% of the 1754 of a power of ten or more had the right sign. Within one oxidation state, the 2708 changes were off by 67% of their measured mean size, and 92% of the 1736 of a power of ten or more had the right sign. The check of ωB97M-V, whose marks were 2 powers of ten, 50% and 85%, was missed. For the 270 with a ligand that we class, like this one, as binding by one donor, the mean error was +0.3, with a standard deviation of 1.9. For the 137 with this case's charges, the mean error was +1.3, with a standard deviation of 2.0. For the 22 with this ion, the mean error was +1.9, with a standard deviation of 3.3. Too few have this ligand to give an error for those.", "scatter": "Independent searches of one solute's outer waters scatter by about 6 kJ/mol, which here is a standard deviation of about 1.4 in the value.", "log₁₀ K of binding": {"ωB97M-V": 7.6, "PBE0-D3(BJ)": 7.0, "r²SCAN-D4": 6.8}, "agreement": "The 3 methods agree in sign, and span 0.8, or 11% of ωB97M-V's value. They share the structures and the model of the water, whose errors aren't in that spread."}, {"model": "with no outer waters", "equation": "[Mn(H₂O)₆]²⁺ + C₃H₃N₂⁻ ⇌ [Mn(C₃H₄N₂)(OH)(H₂O)₄]⁺ + H₂O", "known_error": "Against 553 binding constants that were measured, or follow from measured constants, ωB97M-V's values with no outer waters were 9.3 powers of ten off on average (185% of their mean size), with a mean error of +9.3. The other methods' average misses were: PBE0-D3(BJ) 10.0, r²SCAN-D4 10.1, LC-ωPBE-D3(BJ) 10.4, CCSD(T) 9.1 (on 188). Between like-charged cases that differ only in the ion or the ligand, the 2741 changes were off by 121% of their measured mean size, and 93% of the 1754 of a power of ten or more had the right sign. Within one oxidation state, the 2708 changes were off by 120% of their measured mean size, and 93% of the 1736 of a power of ten or more had the right sign. The check of ωB97M-V, whose marks were 2 powers of ten, 50% and 85%, was missed. For the 270 with a ligand that we class, like this one, as binding by one donor, the mean error was +6.9, with a standard deviation of 5.1. For the 137 with this case's charges, the mean error was +7.7, with a standard deviation of 4.2. For the 22 with this ion, the mean error was +7.7, with a standard deviation of 5.3. Too few have this ligand to give an error for those.", "log₁₀ K of binding": {"ωB97M-V": 10.9, "PBE0-D3(BJ)": 11.7, "r²SCAN-D4": 11.8, "LC-ωPBE-D3(BJ)": 12.6}, "agreement": "The 4 methods agree in sign, and span 1.7, or 16% of ωB97M-V's value. They share the structures and the model of the water, whose errors aren't in that spread.", "in_another_continuum": {"ωB97M-V in C-PCM": 13.9}}], "free_energy's_parts_kJ_per_mol": {"ωB97M-V energy in a vacuum": -903.3, "ωB97M-V SMD solvation": 826.1, "B3LYP-D4 nuclear motion, with spin and symmetry": 15.2, "total with no outer waters": -62.0, "ωB97M-V change to the model with outer waters": 18.9, "total with 12 outer waters": -43.1}, "species": [{"species": "[Mn(H₂O)₆]²⁺", "spin": "sextet", "spins_tried": ["sextet"], "ωB97M-V_⟨S²⟩": 8.752, "coordination_number": 6, "shape": "octahedral", "bonds_to_the_centre": [{"donor": "H₂O", "B3LYP-D4_lengths_Å": [2.21, 2.212, 2.213, 2.213, 2.215, 2.215], "ωB97M-V_bond_orders": [0.15, 0.15, 0.15, 0.15, 0.15, 0.15]}], "ωB97M-V_charges_e": {"Mn": 1.48, "H₂O, on average": 0.09}, "ωB97M-V_spin_on_the_centre": 4.81, "most_positive_proton": {"on": "O", "ωB97M-V_charge_e": 0.435, "B3LYP-D4_bond_length_Å": 0.971}, "ωB97M-V_levels_eV": {"highest filled": -10.016, "lowest empty": 0.285}, "ωB97M-V_dipole_D": 3.4, "ωB97M-V_SMD_solvation_energy_kJ_per_mol": -900.8, "B3LYP-D4_zero_point_energy_kJ_per_mol": 376.2, "symmetry_number": 24, "searched": {"relaxations by the learned potential": 264, "constitutions ranked by DFT": 10, "forms that DFT began to relax": 6}, "other_forms": [{"form": "[Mn(H₂O)₇]²⁺", "spin": "sextet", "shape": "capped trigonal prismatic", "donors": {"H₂O": 7}, "free_energy_above_it_with_no_outer_waters_kJ_per_mol": {"ωB97M-V": 15.7, "PBE0-D3(BJ)": 20.6, "r²SCAN-D4": 13.2, "LC-ωPBE-D3(BJ)": 22.6}}, {"form": "[Mn(H₂O)₅]²⁺", "spin": "sextet", "shape": "trigonal bipyramidal", "donors": {"H₂O": 5}, "free_energy_above_it_with_no_outer_waters_kJ_per_mol": {"ωB97M-V": 18.7, "PBE0-D3(BJ)": 15.2, "r²SCAN-D4": 19.7, "LC-ωPBE-D3(BJ)": 13.6}}], "forms_compared_with_outer_waters": {"about": "Each is from its own search, and as DFT left it. Their free energies are by ωB97M-V and the learned potential's vibrations, and are unsure by about 10 kJ/mol. ", "forms": [{"form": "[Mn(H₂O)₆]²⁺", "spin": "sextet", "shape": "octahedral", "donors": {"H₂O": 6}, "free_energy_kJ_per_mol": 0}, {"form": "[Mn(H₂O)₇]²⁺", "spin": "sextet", "shape": "capped trigonal prismatic", "donors": {"H₂O": 7}, "free_energy_kJ_per_mol": 14}]}, "its_clusters_with_outer_waters": [{"hydrogen_bonds_given_to_the_outer_waters": 12, "hydrogen_bonds_taken_from_them": 3, "ωB97M-V_charge_on_them_e": 0.6, "B3LYP-D4_bonds_to_the_centre_Å": {"H₂O": [2.188, 2.193, 2.224, 2.242, 2.256, 2.274]}, "ωB97M-V_chemical_potential_less_that_with_no_outer_waters_kJ_per_mol": -12.7}, {"hydrogen_bonds_given_to_the_outer_waters": 12, "hydrogen_bonds_taken_from_them": 4, "ωB97M-V_charge_on_them_e": 0.56, "B3LYP-D4_bonds_to_the_centre_Å": {"H₂O": [2.191, 2.219, 2.229, 2.239, 2.254, 2.256]}, "ωB97M-V_chemical_potential_less_that_with_no_outer_waters_kJ_per_mol": -19.8}]}, {"species": "C₃H₃N₂⁻", "spin": "singlet", "ωB97M-V_most_negative_donor's_charge_e": -0.42, "ωB97M-V_levels_eV": {"highest filled": -8.296, "lowest empty": 1.529}, "ωB97M-V_dipole_D": 5.04, "ωB97M-V_SMD_solvation_energy_kJ_per_mol": -266.8, "B3LYP-D4_zero_point_energy_kJ_per_mol": 150.2, "symmetry_number": 2, "searched": {"relaxations by the learned potential": 132, "constitutions ranked by DFT": 1, "forms that DFT began to relax": 1}, "its_clusters_with_outer_waters": [{"hydrogen_bonds_given_to_the_outer_waters": 0, "hydrogen_bonds_taken_from_them": 4, "ωB97M-V_charge_on_them_e": -0.35, "ωB97M-V_chemical_potential_less_that_with_no_outer_waters_kJ_per_mol": -16.6}, {"hydrogen_bonds_given_to_the_outer_waters": 0, "hydrogen_bonds_taken_from_them": 4, "ωB97M-V_charge_on_them_e": -0.35, "ωB97M-V_chemical_potential_less_that_with_no_outer_waters_kJ_per_mol": -19.3}, {"hydrogen_bonds_given_to_the_outer_waters": 0, "hydrogen_bonds_taken_from_them": 4, "ωB97M-V_charge_on_them_e": -0.35, "ωB97M-V_chemical_potential_less_that_with_no_outer_waters_kJ_per_mol": -20.1}]}, {"species": "[Mn(C₃H₄N₂)(OH)(H₂O)₄]⁺", "spin": "sextet", "spins_tried": ["sextet"], "ωB97M-V_⟨S²⟩": 8.752, "coordination_number": 6, "shape": "octahedral", "opposite_each_other": ["H₂O and H₂O", "H₂O and OH", "H₂O and ring N of C₃H₄N₂"], "bonds_to_the_centre": [{"donor": "ring N of C₃H₄N₂", "B3LYP-D4_lengths_Å": [2.225], "ωB97M-V_bond_orders": [0.18]}, {"donor": "OH", "B3LYP-D4_lengths_Å": [2.053], "ωB97M-V_bond_orders": [0.29]}, {"donor": "H₂O", "B3LYP-D4_lengths_Å": [2.275, 2.277, 2.284, 2.284], "ωB97M-V_bond_orders": [0.13, 0.12, 0.13, 0.13]}], "ωB97M-V_charges_e": {"Mn": 1.43, "C₃H₄N₂": 0.05, "H₂O, on average": 0.07, "OH": -0.77}, "ωB97M-V_spin_on_the_centre": 4.79, "the_ligands'_movable_protons_are_on": {"ring N": 1}, "most_positive_proton": {"on": "O", "ωB97M-V_charge_e": 0.429, "B3LYP-D4_bond_length_Å": 0.971}, "ωB97M-V_levels_eV": {"highest filled": -8.633, "lowest empty": 0.452}, "ωB97M-V_dipole_D": 10.19, "ωB97M-V_SMD_solvation_energy_kJ_per_mol": -310.7, "B3LYP-D4_zero_point_energy_kJ_per_mol": 470.4, "symmetry_number": 1, "searched": {"relaxations by the learned potential": 528, "constitutions ranked by DFT": 42, "forms that DFT began to relax": 12}, "other_forms": [{"form": "[Mn(C₃H₃N₂)(H₂O)₅]⁺", "spin": "sextet", "shape": "octahedral", "donors": {"ring N of C₃H₃N₂": 1, "H₂O": 5}, "free_energy_above_it_with_no_outer_waters_kJ_per_mol": {"ωB97M-V": 4.4, "PBE0-D3(BJ)": 1.0, "r²SCAN-D4": 3.2, "LC-ωPBE-D3(BJ)": 5.9}}, {"form": "[Mn(C₃H₄N₂)(OH)(H₂O)₃]⁺", "spin": "sextet", "shape": "trigonal bipyramidal", "donors": {"ring N of C₃H₄N₂": 1, "OH": 1, "H₂O": 3}, "the_ligands'_movable_protons_are_on": {"ring N": 1}, "free_energy_above_it_with_no_outer_waters_kJ_per_mol": {"ωB97M-V": 5.5, "PBE0-D3(BJ)": 0.9, "r²SCAN-D4": 5.0, "LC-ωPBE-D3(BJ)": -1.3}}], "B3LYP-D4_harmonic_wavenumbers_cm⁻¹": "37i 39 52 57 72 74 81 88 95 108 113 120 126 139 145 159 170 197 215 239 254 279 310 322 340 343 400 441 454 460 464 497 622 674 780 819 891 925 930 939 1036 1057 1138 1196 1281 1388 1435 1515 1552 1570 1575 1575 1576 3251 3262 3275 3309 3756 3757 3757 3759 3825 3832 3833 3834 3836", "B3LYP-D4_atoms_Å": "Mn 0.000 0.000 0.000; C -4.163 -0.853 0.300; C -3.997 -1.947 -0.546; C -2.623 -1.953 -0.860; N -2.003 -0.936 -0.250; N -2.951 -0.283 0.446; H -5.042 -0.448 0.798; H -4.762 -2.641 -0.885; H -2.060 -2.637 -1.492; O -0.249 1.160 -1.952; O -0.900 1.292 1.317; O 0.620 -1.506 1.601; O 2.061 0.962 0.046; O 0.935 -1.560 -1.370; H -2.623 0.537 0.983; H 0.189 2.026 -1.978; H -1.172 1.335 -2.196; H -0.699 2.233 1.218; H 1.570 -1.700 1.655; H 0.369 -1.233 2.498; H 2.801 0.387 -0.207; H 2.322 1.352 0.895; H 1.379 -1.221 -2.164; H 1.567 -2.178 -0.970", "forms_compared_with_outer_waters": {"about": "Each is from its own search, and as DFT left it. Their free energies are by ωB97M-V and the learned potential's vibrations, and are unsure by about 10 kJ/mol. ", "forms": [{"form": "[Mn(C₃H₄N₂)(OH)(H₂O)₄]⁺", "spin": "sextet", "shape": "octahedral", "donors": {"ring N of C₃H₄N₂": 1, "H₂O": 4, "OH": 1}, "the_ligands'_movable_protons_are_on": {"ring N": 1}, "free_energy_kJ_per_mol": 0}, {"form": "[Mn(C₃H₃N₂)(H₂O)₅]⁺", "spin": "sextet", "shape": "octahedral", "donors": {"ring N of C₃H₃N₂": 1, "H₂O": 5}, "free_energy_kJ_per_mol": 12}]}, "its_clusters_with_outer_waters": [{"hydrogen_bonds_given_to_the_outer_waters": 10, "hydrogen_bonds_taken_from_them": 5, "ωB97M-V_charge_on_them_e": 0.18, "B3LYP-D4_bonds_to_the_centre_Å": {"ring N of C₃H₄N₂": [2.238], "OH": [2.118], "H₂O": [2.22, 2.279, 2.298, 2.303]}, "ωB97M-V_chemical_potential_less_that_with_no_outer_waters_kJ_per_mol": -25.2}], "the_first_cluster's_B3LYP-D4_atoms_Å": "Mn 0.000 0.000 0.000; C -4.333 -0.325 -0.544; C -4.045 -1.629 -0.935; C -2.652 -1.750 -0.765; N -2.134 -0.604 -0.305; N -3.168 0.245 -0.175; H -5.268 0.230 -0.502; H -4.743 -2.384 -1.289; H -2.005 -2.603 -0.954; O -0.305 1.516 -1.674; O -0.372 1.313 1.621; O 0.440 -1.707 1.473; O 2.185 0.719 0.115; O 0.605 -1.527 -1.494; H -3.016 1.220 0.136; H -0.429 2.444 -1.359; H -1.076 1.297 -2.245; H -1.208 1.797 1.517; H 1.423 -1.773 1.557; H 0.118 -1.375 2.350; H 2.749 0.689 -0.694; H 2.170 1.648 0.437; H 0.409 -1.334 -2.446; H 1.528 -1.865 -1.462; O 3.144 -1.546 1.354; H 3.803 -1.545 2.088; H 2.991 -0.611 1.089; O 4.976 -1.685 3.404; H 4.594 -1.444 4.264; H 5.736 -1.090 3.302; O -0.483 4.004 -0.566; H 0.271 3.890 0.069; H -0.324 4.829 -1.048; O -2.681 2.905 0.668; H -1.997 3.444 0.208; H -3.338 3.530 1.008; O 1.385 3.118 1.174; H 0.676 2.432 1.469; H 1.704 3.558 1.975; O -0.573 -0.357 3.597; H -0.507 0.380 2.898; H 0.059 -0.118 4.291; O 0.051 -0.865 -4.093; H 0.693 -0.116 -4.085; H -0.814 -0.423 -3.958; O 3.241 -2.323 -1.233; H 3.338 -2.211 -0.254; H 3.594 -3.198 -1.454; O 1.692 1.332 -3.615; H 2.468 0.947 -3.153; H 1.045 1.502 -2.894; O -2.258 0.632 -3.439; H -2.607 1.223 -4.124; H -3.026 0.128 -3.124; O 3.732 0.208 -2.102; H 3.709 -0.761 -1.911; H 4.667 0.460 -2.122; O -0.437 -4.244 0.796; H -0.574 -4.716 1.630; H -0.146 -3.341 1.065"}], "run_times": ["a search by a learned potential (OrbMol-v2, with a cheap continuum), with single points by B3LYP-D4 in C-PCM water in PySCF, 4 runs (3 to 27 atoms): 18 to 586 s each on 8 vCPUs (AMD EPYC, Intel Xeon).", "relaxation of the likeliest forms by B3LYP-D4 in C-PCM water, in PySCF, 2 runs (19 to 22 atoms): 229 to 803 s each on 8 vCPUs (AMD EPYC).", "a search by a learned potential (OrbMol-v2, with a cheap continuum), with single points and forces by B3LYP-D4 in C-PCM water in PySCF, 3 runs (22 to 27 atoms): 303 to 1,112 s each on 8 vCPUs (AMD EPYC, Intel Xeon).", "relaxation of the likeliest forms by B3LYP-D4 in C-PCM water, in PySCF, 2 runs (3 to 8 atoms): 17 to 24 s each on 4 vCPUs (AMD EPYC).", "vibrations by B3LYP-D4 in C-PCM water, in PySCF, 2 runs (3 to 8 atoms): 5 to 60 s each on 4 vCPUs (AMD EPYC).", "def2-TZVPD single points in PySCF, in four functionals in SMD water, and in ωB97M-V also in C-PCM and a vacuum, 12 runs (3 to 24 atoms): 11 to 1,520 s each on 4 vCPUs (AMD EPYC, Intel Xeon).", "vibrations by B3LYP-D4 in C-PCM water, in PySCF, 6 runs (16 to 24 atoms): 174 to 836 s each on 16 vCPUs (AMD EPYC, Intel Xeon).", "a search of outer waters by a learned potential (OrbMol-v2, with a cheap continuum), 9 runs (44 to 60 atoms): 581 to 1,636 s each on 32 vCPUs (AMD EPYC, Intel Xeon).", "relaxation with outer waters by B3LYP-D4 in C-PCM water, in PySCF, 7 runs (44 to 58 atoms): 412 to 1,452 s each on 16 vCPUs (AMD EPYC, Intel Xeon).", "def2-TZVPD single points in PySCF, in three functionals in SMD water, 5 runs (44 to 55 atoms): 518 to 1,376 s each on 16 vCPUs (AMD EPYC, Intel Xeon).", "def2-TZVPD single points in PySCF, in three functionals in SMD water, 4 runs (58 to 60 atoms): 956 to 1,867 s each on 32 vCPUs (AMD EPYC, Intel Xeon).", "vibrations with outer waters by B3LYP-D4 in C-PCM water, in PySCF, 13 runs (44 to 60 atoms): 1,230 to 2,612 s each on 32 vCPUs (AMD EPYC, Intel Xeon).", "relaxation of the likeliest forms by B3LYP-D4 in C-PCM water, in PySCF, 3 runs (24 to 27 atoms): 309 to 906 s each on 16 vCPUs (AMD EPYC, Intel Xeon).", "relaxation with outer waters by B3LYP-D4 in C-PCM water, in PySCF, 2 runs (60 atoms): 971 to 1,177 s each on 32 vCPUs (AMD EPYC, Intel Xeon)."]}